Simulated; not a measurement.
{"formula": "CaSc2HfS6", "space_group": "R3", "property": "second-order optical susceptibility", "method": {"name": "r²SCAN perturbation theory to third order, for the electrons at low frequency with the ions held", "program": "The DFT code, with our own scripts for the figures over directions", "known_error": "In our tests on 17 crystals with gaps over 1.5 eV in r²SCAN, a main entry was typically 15% from the one measured with infrared light and at worst 3 times it, in NaNO₂, and small entries were far rougher."}, "notes": ["The response has local fields but no excitons, and keeps r²SCAN's own gap, which is about 2.2 eV on its k-mesh, though a mesh can miss the band edges.", "d is half of χ⁽²⁾, in Voigt's notation with x along a and z along c. Symmetry, and Kleinman's at low frequency, gives the entries that aren't listed, and all change sign in the inverted crystal.", "A powder's d is Kurtz and Perry's root mean square over orientations, which ignores phase matching. The largest d is a size, without its sign.", "The values leave out spin–orbit coupling.", "The remaining notes are on the crystal's structure and ground state.", "The gap in r²SCAN is typically 20 to 30% too narrow, by our tests."], "values": {"powder_d_pm_per_V": 11.0, "largest_d_with_pump_and_harmonic_polarised_alike_pm_per_V": 16.4, "light_polarised_for_that_d": "at θ = 65° from z and φ = −4° from x", "d_pm_per_V": {"d11": 10.2, "d31": 8.23, "d22": 2.1, "d33": 1.5}, "refractive_indices_for_light_polarised": {"across c": 2.6, "along c": 2.621}, "miller_ratio_pm_per_V": 0.056}, "structure": {"cell": {"a": 6.575, "c": 17.836}, "sites": [["Ca", "3a", 0, 0, 0], ["Sc", "3a", 0, 0, 0.1994], ["Sc", "3a", 0, 0, 0.7048], ["Hf", "3a", 0, 0, 0.5121], ["S", "9b", 0.0023, 0.3217, 0.1106], ["S", "9b", 0.0606, 0.7066, 0.2738]], "relaxed_in": "r²SCAN", "starting_structure": "a calculated one from the Alexandria database"}, "ground_state": {"method": "r²SCAN", "program": "dft", "energy_above_hull_meV_per_atom": 53, "magnetic_order": "none"}, "notes_on_the_results": {"notes": ["Miller's ratio is the powder's d over the cube of the mean linear susceptibility. The run bounds its own numerical error at 0.03 pm/V in an entry of d."]}, "run_times": {"this_property": ["r²SCAN DFPT Raman tensors and χ⁽²⁾ with their ground state (10 atoms, 4×4×4 k-mesh, further k-points of its own for the field's response): 2.9 min on 16 vCPUs (Intel Xeon)."]}}